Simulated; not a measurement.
{"formula": "GdCo2In", "space_group": "Pmma", "property": "Bader charges", "method": {"name": "r²SCAN, with Bader's analysis of the density", "program": "our DFT code", "known_error": "In our tests on over 100 crystals, our DFT code's and VASP's mean charges of an element differed by 0.01 e in the median, and by about 0.3 e at most, in perchlorates, where our DFT code's match a calculation with all the electrons."}, "notes": ["Sites are numbered by element in the order of the structure's list, and are given only where an element's atoms differ by 0.05 e or more.", "A Bader charge is not an oxidation state: in a salt it's usually smaller, and in an alloy it also counts how the atoms share the space.", "Our own script averages the atoms' charges, and gives any maximum of the density on a bond between two like atoms of a non-metal or metalloid to those atoms.", "Electrons between the atoms, as in an electride, count as an atom's unless the density has a maximum there.", "The remaining notes are on the crystal's structure and ground state.", "r²SCAN puts the magnetic metals Cr, Fe and Co too low in energy beside many of their compounds, so one that has been made can seem unstable, most of all where that element is among its competing phases.", "r²SCAN can give a metal moments that are too large, or that the real one lacks, and can choose the wrong order."], "values": {"mean_charges_e": {"Gd": 1.38, "Co": -0.39, "In": -0.61}, "charges_of_unlike_sites_e": {"Co1": -0.32, "Co2": -0.45}, "mean_basin_volumes_Å3": {"Gd": 18.5, "Co": 14.4, "In": 26.4}}, "structure": {"cell": {"a": 5.023, "b": 4, "c": 7.334}, "sites": [["Gd", "2e", 0.25, 0, 0.2902], ["Co", "2b", 0, 0.5, 0], ["Co", "2e", 0.25, 0, 0.9185], ["In", "2f", 0.25, 0.5, 0.6503]], "relaxed_in": "r²SCAN", "starting_structure": "a calculated one from the Open Quantum Materials Database"}, "ground_state": {"method": "r²SCAN", "program": "our DFT code", "energy_above_hull_meV_per_atom": 38, "magnetic_order": "antiferromagnetic"}, "run_times": {"this_property": ["Our DFT code, r²SCAN single point with Bader charges (16 atoms, 288 k-points, spin-polarised): 59 s on 16 vCPUs (AMD EPYC)."]}}